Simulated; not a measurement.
{"material": "amorphous SiO₂/largely crystalline HfO₂ with an oxide layer of 50% Nb and 50% Sc, at 10.9×10¹⁴ cations/cm²", "family": "thinner and thicker dipole layers between amorphous silica and largely crystalline hafnia", "design": {"dopant": "Nb", "codopant": "Sc", "share": 50, "cations": 12}, "added_cations_1e14_per_cm2": {"Nb": 5.44, "Sc": 5.44}, "method": "Learned potentials made this structure. NEP89 quenched the two films, and PET-MAD relaxed them, and then, with every mass set to 25 u, melted the middle of the stack at 5000 K, held it at 3200 K for 4.5 ps, cooled it to 1400 K in 9 ps and then to 100 K, and relaxed it. r²SCAN at 500 eV (PAW, Γ point, dipole correction) then relaxed it for up to 12 steps, towards 0.12 eV/Å. Atoms tagged 0 stayed where the potentials put them, and those tagged 2 moved as one body. The undoped stacks' and crystalline oxides' values were calculated beforehand in the DFT code, with the same PAW files. A threshold shift is the vacuum step of a blank, which is the same stack with a layer of HfO₂, less this stack's. The blank's layer has as many cations as this one. What HSE06 adds to the blank is taken from a blank with eight. No cell was tested for whether bonds still join the silica to the hafnia.", "check_against_measurements": "At this dose the method failed its check. With La, Al and Y, mean shifts from the blank were 0.37 V off, where predicting no shift gives 0.29, though the three came out in the measured order. From the stack with no layer, which wasn't the check's zero, they were 0.20 V off. The measured values were interpolated or scaled from other doses, and the other elements and quantities are unchecked at this one. No measured shift was compared for Nb. Measured with Sc alone, in other stacks: −0.05 V for a whole film of its oxide, with fixed charge taken out (Adachi et al., ECS Transactions 11(4), 157, 2007).", "limits": "There is no silicon channel, gate metal or fixed charge, and the layer was put at the interface by hand. The potentials have no explicit long-range electrostatics. PET-MAD's energies favour large dipoles more than r²SCAN's do, so it probably exaggerates differences between layers. The slab's free faces can set its gap. The melt's height is fixed by an assumed volume for each oxide, which the added thickness mostly repeats.", "note": "This is one small glass. Its step scatters from glass to glass by 0.6 to 1.2 V, depending on the layer, so only the mean of many is a prediction. A state's shares are as the DFT code divides it among the atoms, and another division would give other shares.", "zero_of_the_shifts": "The blank only adds HfO₂ to HfO₂, which should shift nothing, yet its vacuum step lies 0.41 ± 0.05 V from that of the stack with no layer, for an unknown cause. So the zero of these shifts is unsure by about that much, and those from the blank were mostly more negative than the measured ones. This layer's mean shift is negative from the blank and positive from the stack with no layer, so the calculation doesn't show which way it moves a threshold.", "threshold_shift_of_all_cells_V": {"mean": -0.199, "standard_error": 0.065, "cells": 128, "mean_from_the_stack_with_no_layer": 0.211}, "r2SCAN": {"vacuum_step_hafnia_less_silica_eV": -2.237, "slab_gap_eV": 3.491, "highest_filled_state_shares": {"O": 0.93, "Si": 0.02, "Hf": 0.0, "Nb": 0.0, "Sc": 0.05}, "lowest_empty_state_shares": {"O": 0.33, "Si": 0.0, "Hf": 0.04, "Nb": 0.6, "Sc": 0.03}, "threshold_shift_V": 0.293, "largest_force_left_eV_per_angstrom": 0.081, "dopants": {"Nb": {"effective_coordination_number": 4.13, "oxygen_bond_angstrom": 1.896, "share_of_its_oxygens_on_Si": 0.12, "share_of_its_oxygens_on_Hf": 0.5}, "Sc": {"effective_coordination_number": 4.48, "oxygen_bond_angstrom": 2.053, "share_of_its_oxygens_on_Si": 0.37, "share_of_its_oxygens_on_Hf": 0.33}}, "Si_O_Si_bridges": 43, "oxygens_on_one_Si": 10, "O_O_bonds": 0}, "structure_from_the_learned_potentials": {"cell_angstrom": [10.5, 10.5, 30.0], "elements": "O O O O O Si Si O O O O O O O Si O O Si O O O Si Si Si Si O O Si O O O Si O Si O O O O O O O Si O O O Si O Si O O Si Si O O Si O Si O O Si Si O O O Si O Si O O Si O Si Hf Hf Hf Hf Hf O O O O Hf O O Hf O Hf Hf Hf O O O O Hf O Hf O O O O O O O O O O O O O O O Hf Hf O Hf O Hf O O O Hf O Hf O O O O Hf O Hf O Hf Hf Hf O O O O O O O O O Hf Nb O O Sc Sc Nb Sc O Nb O O O O O O O O O O Nb Sc O Sc O O Nb O O O Nb O Sc O O O O", "tags": "111011110011111000011110100010110000011011011000010000010010110001100001212121212122212122111222111222212211211212212212111122111111212212212211111111111111111111111111111111111111", "positions_angstrom": [[4.577, 0.002, 11.47], [2.144, 7.639, 10.186], [2.207, 4.934, 9.838], [6.349, 4.383, 5.523], [6.785, 9.03, 8.957], [5.948, 0.335, 12.221], [5.917, 6.19, 10.611], [6.433, 6.396, 9.06], [3.03, 7.819, 5.875], [0.044, 4.913, 8.253], [0.094, 0.479, 9.435], [6.072, 1.963, 12.135], [8.095, 0.743, 9.781], [8.129, 3.45, 11.986], [3.389, 0.886, 10.773], [4.617, 9.996, 6.044], [5.6, 1.878, 5.529], [1.66, 4.864, 8.31], [2.139, 3.711, 7.277], [6.722, 7.232, 11.485], [7.91, 6.632, 14.042], [6.673, 3.246, 11.312], [2.46, 8.879, 9.192], [7.954, 4.515, 5.787], [10.188, 9.081, 14.265], [3.749, 8.804, 8.224], [10.024, 2.492, 7.209], [2.183, 3.877, 5.656], [6.488, 2.911, 9.724], [4.959, 3.397, 7.602], [0.584, 10.347, 13.958], [9.146, 2.545, 12.889], [3.728, 3.622, 5.226], [8.817, 10.15, 5.923], [9.662, 0.844, 5.192], [1.021, 2.878, 5.061], [1.15, 9.013, 8.222], [8.352, 1.71, 14.02], [0.329, 7.706, 13.637], [2.187, 6.271, 7.714], [2.387, 5.98, 12.314], [2.718, 6.225, 10.732], [5.723, 0.973, 8.002], [9.199, 8.845, 9.816], [2.571, 10.239, 10.004], [6.803, 7.678, 8.074], [1.872, 5.429, 5.248], [10.202, 9.527, 8.706], [5.679, 7.827, 6.905], [2.484, 1.638, 11.832], [5.149, 3.364, 5.975], [10.038, 2.383, 5.581], [9.385, 9.998, 7.424], [8.171, 4.303, 7.403], [5.798, 0.552, 6.42], [4.028, 1.973, 9.722], [9.48, 3.697, 8.151], [8.848, 3.365, 5.041], [9.811, 1.507, 11.742], [4.233, 8.568, 6.71], [7.775, 9.674, 10.05], [9.395, 2.979, 9.586], [7.244, 10.468, 6.04], [8.555, 5.945, 5.271], [9.135, 7.288, 5.99], [4.312, 6.399, 10.619], [5.294, 2.326, 8.787], [8.223, 7.359, 7.349], [0.26, 7.228, 6.168], [1.817, 6.752, 6.203], [8.934, 8.699, 5.188], [9.525, 1.452, 10.13], [1.031, 1.449, 24.523], [5.46, 5.045, 20.865], [3.625, 3.2, 23.438], [0.166, 8.486, 20.908], [8.873, 6.699, 23.415], [3.935, 3.122, 21.167], [2.509, 4.948, 23.142], [3.935, 6.675, 21.285], [7.754, 4.95, 23.13], [2.821, 3.188, 19.455], [4.996, 3.204, 24.911], [7.438, 10.194, 24.948], [6.29, 1.448, 24.534], [9.186, 10.14, 21.274], [3.626, 6.701, 23.435], [7.887, 3.203, 19.554], [8.871, 10.199, 23.414], [2.182, 3.197, 24.959], [9.451, 4.674, 19.147], [9.731, 8.987, 19.07], [7.05, 8.172, 16.171], [6.29, 4.949, 24.531], [10.24, 3.199, 24.89], [1.035, 4.947, 24.525], [1.246, 10.276, 21.019], [6.844, 5.051, 19.239], [2.598, 2.1, 14.81], [5.035, 1.456, 22.953], [5.036, 8.45, 22.951], [7.439, 6.7, 24.946], [2.181, 6.7, 24.952], [3.94, 10.238, 21.252], [7.755, 8.449, 23.127], [10.282, 1.453, 22.933], [6.468, 3.241, 21.029], [9.157, 3.243, 21.281], [10.283, 8.453, 22.935], [4.529, 4.571, 15.472], [6.817, 1.377, 19.451], [6.292, 8.447, 24.53], [5.368, 4.713, 17.328], [7.438, 3.2, 24.948], [1.034, 8.45, 24.522], [6.526, 10.094, 21.002], [3.624, 10.202, 23.434], [4.994, 10.202, 24.906], [1.686, 8.426, 19.532], [2.18, 10.2, 24.955], [2.715, 10.251, 19.488], [9.248, 6.773, 21.102], [5.353, 1.395, 20.89], [6.517, 6.76, 21.041], [10.241, 6.7, 24.889], [4.995, 6.701, 24.911], [1.257, 6.616, 21.042], [5.408, 8.417, 20.884], [1.146, 3.698, 16.787], [2.735, 6.666, 19.593], [4.214, 5.054, 19.246], [0.135, 4.884, 20.833], [8.872, 3.2, 23.415], [0.161, 1.515, 20.803], [2.507, 1.452, 23.14], [10.283, 4.948, 22.937], [4.276, 1.296, 19.135], [2.51, 8.453, 23.141], [5.033, 4.954, 22.952], [5.861, 1.51, 15.724], [10.239, 10.205, 24.888], [7.754, 1.449, 23.136], [9.274, 1.503, 19.327], [8.074, 10.277, 19.544], [5.724, 8.387, 17.47], [9.256, 6.843, 17.692], [6.505, 3.064, 17.794], [7.478, 0.306, 14.973], [6.751, 8.082, 13.226], [5.827, 1.22, 17.464], [1.29, 1.563, 13.336], [1.718, 9.893, 17.58], [2.701, 3.596, 15.789], [6.918, 8.416, 19.049], [1.628, 4.903, 19.215], [4.183, 8.396, 19.281], [10.22, 8.711, 15.915], [1.25, 3.226, 21.043], [3.726, 3.292, 17.508], [4.768, 9.953, 17.222], [2.211, 5.031, 14.576], [5.942, 4.706, 11.424], [10.498, 3.172, 13.532], [0.563, 5.821, 13.54], [0.214, 5.3, 17.473], [10.045, 5.672, 15.431], [4.088, 5.677, 13.706], [1.538, 6.903, 17.566], [10.149, 5.438, 12.161], [8.306, 6.549, 15.79], [7.098, 9.828, 11.529], [8.591, 9.286, 14.044], [1.7, 1.522, 19.297], [0.527, 8.532, 17.597], [7.392, 0.136, 17.353], [8.118, 6.587, 19.437], [5.04, 7.225, 13.841], [7.164, 5.309, 16.441], [6.051, 10.182, 13.696], [4.912, 6.755, 17.314]]}, "structure_after_r2SCAN": {"cell_angstrom": [10.5, 10.5, 30.0], "elements": "O O O O O Si Si O O O O O O O Si O O Si O O O Si Si Si Si O O Si O O O Si O Si O O O O O O O Si O O O Si O Si O O Si Si O O Si O Si O O Si Si O O O Si O Si O O Si O Si Hf Hf Hf Hf Hf O O O O Hf O O Hf O Hf Hf Hf O O O O Hf O Hf O O O O O O O O O O O O O O O Hf Hf O Hf O Hf O O O Hf O Hf O O O O Hf O Hf O Hf Hf Hf O O O O O O O O O Hf Nb O O Sc Sc Nb Sc O Nb O O O O O O O O O O Nb Sc O Sc O O Nb O O O Nb O Sc O O O O", "tags": "111011110011111000011110100010110000011011011000010000010010110001100001212121212122212122111222111222212211211212212212111122111111212212212211111111111111111111111111111111111111", "positions_angstrom": [[4.508, 0.12, 11.624], [2.139, 7.642, 10.164], [2.261, 4.921, 9.814], [6.349, 4.383, 5.523], [6.789, 9.044, 8.934], [5.957, 0.388, 12.232], [5.931, 6.219, 10.591], [6.422, 6.394, 9.038], [3.03, 7.819, 5.875], [0.044, 4.913, 8.253], [0.11, 0.474, 9.452], [6.185, 1.995, 12.106], [8.12, 0.756, 9.817], [8.141, 3.596, 11.942], [3.386, 0.928, 10.754], [4.617, 9.996, 6.044], [5.6, 1.878, 5.529], [1.66, 4.864, 8.31], [2.139, 3.711, 7.277], [6.764, 7.253, 11.439], [8.069, 6.709, 13.84], [6.698, 3.302, 11.268], [2.463, 8.891, 9.184], [7.954, 4.515, 5.787], [10.337, 9.089, 14.043], [3.749, 8.804, 8.224], [10.024, 2.492, 7.209], [2.183, 3.877, 5.656], [6.527, 2.938, 9.691], [4.959, 3.397, 7.602], [0.771, 10.299, 13.624], [9.217, 2.757, 12.809], [3.728, 3.622, 5.226], [8.817, 10.15, 5.923], [9.662, 0.844, 5.192], [1.021, 2.878, 5.061], [1.15, 9.013, 8.222], [8.618, 1.896, 14.023], [0.361, 7.638, 13.52], [2.187, 6.271, 7.714], [2.395, 5.952, 12.241], [2.737, 6.234, 10.671], [5.723, 0.973, 8.002], [9.193, 8.856, 9.819], [2.618, 10.234, 10.015], [6.803, 7.678, 8.074], [1.872, 5.429, 5.248], [10.202, 9.527, 8.706], [5.679, 7.827, 6.905], [2.407, 1.778, 11.665], [5.149, 3.364, 5.975], [10.038, 2.383, 5.581], [9.385, 9.998, 7.424], [8.171, 4.303, 7.403], [5.798, 0.552, 6.42], [4.083, 1.98, 9.725], [9.48, 3.697, 8.151], [8.848, 3.365, 5.041], [9.86, 1.638, 11.731], [4.233, 8.568, 6.71], [7.77, 9.684, 10.032], [9.402, 2.987, 9.585], [7.244, 10.468, 6.04], [8.555, 5.945, 5.271], [9.135, 7.288, 5.99], [4.328, 6.459, 10.645], [5.326, 2.337, 8.772], [8.223, 7.359, 7.349], [0.26, 7.228, 6.168], [1.817, 6.752, 6.203], [8.934, 8.699, 5.188], [9.552, 1.468, 10.124], [1.318, 1.536, 24.268], [5.722, 5.136, 20.609], [3.913, 3.286, 23.183], [0.43, 8.566, 20.653], [9.161, 6.786, 23.159], [4.19, 3.199, 20.929], [2.796, 5.034, 22.887], [4.198, 6.77, 21.022], [8.041, 5.037, 22.875], [3.04, 3.283, 19.227], [5.284, 3.29, 24.656], [7.726, 10.28, 24.693], [6.578, 1.534, 24.279], [9.451, 10.232, 21.018], [3.914, 6.788, 23.18], [8.121, 3.3, 19.302], [9.159, 10.286, 23.158], [2.47, 3.283, 24.704], [9.688, 4.765, 18.898], [9.97, 9.044, 18.821], [7.194, 8.195, 15.963], [6.578, 5.036, 24.276], [10.528, 3.285, 24.634], [1.322, 5.033, 24.269], [1.504, 10.357, 20.772], [7.105, 5.151, 19.03], [2.616, 2.156, 14.576], [5.323, 1.542, 22.697], [5.324, 8.536, 22.696], [7.727, 6.786, 24.69], [2.469, 6.786, 24.696], [4.207, 10.313, 21.01], [8.042, 8.535, 22.872], [10.57, 1.539, 22.678], [6.725, 3.322, 20.785], [9.413, 3.327, 21.024], [10.571, 8.54, 22.68], [4.631, 4.593, 15.23], [7.07, 1.454, 19.202], [6.58, 8.533, 24.274], [5.484, 4.778, 17.053], [7.726, 3.287, 24.692], [1.322, 8.537, 24.267], [6.794, 10.18, 20.76], [3.911, 10.289, 23.179], [5.282, 10.289, 24.651], [1.943, 8.504, 19.284], [2.468, 10.286, 24.7], [2.959, 10.336, 19.242], [9.513, 6.857, 20.859], [5.608, 1.486, 20.637], [6.776, 6.86, 20.812], [10.529, 6.787, 24.634], [5.282, 6.787, 24.656], [1.524, 6.705, 20.805], [5.665, 8.513, 20.626], [1.273, 3.681, 16.667], [2.978, 6.744, 19.336], [4.446, 5.105, 19.018], [0.384, 4.978, 20.57], [9.16, 3.287, 23.16], [0.407, 1.596, 20.536], [2.795, 1.538, 22.884], [10.571, 5.034, 22.682], [4.518, 1.37, 18.898], [2.798, 8.54, 22.886], [5.321, 5.04, 22.696], [6.078, 1.679, 15.533], [10.526, 10.292, 24.633], [8.042, 1.535, 22.881], [9.516, 1.577, 19.068], [8.318, 10.351, 19.293], [5.865, 8.441, 17.239], [9.401, 6.918, 17.416], [6.626, 3.172, 17.639], [7.72, 0.395, 14.852], [6.808, 8.148, 13.168], [6.048, 1.313, 17.25], [1.256, 1.625, 13.161], [1.983, 9.99, 17.344], [2.782, 3.624, 15.594], [7.123, 8.5, 18.79], [1.865, 5.005, 18.979], [4.428, 8.5, 19.019], [10.438, 8.881, 15.716], [1.496, 3.315, 20.795], [3.872, 3.345, 17.275], [5.002, 10.052, 16.969], [2.274, 5.128, 14.531], [5.917, 4.731, 11.38], [10.578, 3.505, 13.324], [0.568, 5.735, 13.264], [0.389, 5.37, 17.204], [10.116, 5.617, 15.25], [4.116, 5.792, 13.607], [1.714, 6.986, 17.313], [10.228, 5.618, 11.793], [8.437, 6.544, 15.586], [7.014, 9.838, 11.472], [8.745, 9.378, 13.871], [1.938, 1.603, 19.062], [0.778, 8.639, 17.351], [7.645, 0.247, 17.09], [8.342, 6.699, 19.2], [5.114, 7.318, 13.799], [7.263, 5.312, 16.195], [6.184, 10.262, 13.7], [5.004, 6.817, 17.091]]}, "run_times": ["melt and quench of 2 cells with the learned potential PET-MAD, 64 runs (180 atoms): 2,268 to 5,567 s each on 4 vCPUs (AMD EPYC, Intel Xeon).", "r²SCAN relaxation, 128 runs (180 atoms): 93 to 1,139 s each on 16 vCPUs (AMD EPYC, Intel Xeon).", "HSE06 single point, 4 runs (180 atoms): 490 to 1,133 s each on 16 vCPUs (AMD EPYC, Intel Xeon)."]}